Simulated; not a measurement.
{"material": "amorphous Zr₀.₆Si₀.₄O₂ on InGaAs₂", "family": "amorphous insulators on silicon, germanium and other cubic channels", "design": {"channel": "InGaAs2", "host": "Zr", "guest": "Si", "share": 0.4, "nitrogen": 0}, "what": "one periodic stack of amorphous Zr₀.₆Si₀.₄O₂ and InGaAs₂(001), with two interfaces", "formula": "Ga24In24Zr30As40O112Si20", "method": "A stack is periodic, with two abrupt interfaces on InGaAs₂(001), and has no native oxide, interlayer, hydrogen or fixed charge. Both of the channel's faces end in Ga and In. The insulator has just enough extra anions to take the electrons of the faces' cut bonds. The channel is an unstrained, ordered cell of eight atoms, and not a random alloy. The insulator was melted and quenched between the faces by the learned potential PET-MAD, with every mass set to 25 u, under restraints that keep the channel whole, its back bonds free of anions, the anions apart and the film unpolarised. Then r²SCAN relaxed it for up to about eight steps at one k-point, with the channel's inner planes held, and lined up the two sides by the potentials at their atoms. The insulator's edges are medians over 6 cells of the glass alone, which PET-MAD quenched and r²SCAN relaxed. They are from PBE0 with 1/ε∞ of exact exchange, in one snapshot of PET-MAD's zero-point and 300 K vibrations. The channel's edges are HSE06's at r²SCAN's lattice, with the valence edge raised as spin–orbit coupling raises r²SCAN's. The code is our DFT code, but for the channel's lattice and spin–orbit shift and the glass's ε∞, which are VASP's.", "check_against_measurements": {"summary": "This method failed its check, against internal photoemission from one group on 12 channels and photoemission from seven groups on silicon. Between channels, a change in the insulator's conduction edge over the channel's valence edge was 0.68 eV off (root mean square), where 0.5 was allowed and predicting no change gives 0.70. A change of insulator was 0.69 eV off for electrons, against 0.64, and 0.87 for holes, against 0.92. Without silica, both were about twice as far off as predicting no change. Against internal photoemission, the conduction edges of insulators other than silica lay 0.5 eV too low on silicon, on average, and 0.5 eV too high on germanium. Barriers for holes were 0.7 eV too high on average, and Al₂O₃'s and HfO₂'s on silicon 0.9 to 2.3 eV too high. Nine of the alloy channels weren't compared, SiGe among them. The channel's gap, which the barrier for electrons subtracts, is unchecked, as are the density, the permittivity and the bonds.", "properties": {}}, "caveats": ["The potential feels no long-range field, and it sets where the ions near the interface end up, and so the interface's dipole. Melting eight pairs again in r²SCAN moved their mean barriers by up to 0.7 eV, and the standard errors leave that out.", "A stack has a gap if r²SCAN gives it over 0.3 eV at its one k-point. The others are averaged in, and the mean is unsound if they are the majority.", "By our own rule, a cell is partly crystallised if its cations' strongest Bragg peak is over half a perfect crystal's. Glassy ones have 0.15 to 0.4 of it, and some lie between.", "The hybrid's gaps of these glasses can miss those of real films by about 2 eV either way. Silica's is 9.9 eV against a measured 8.9 (Afanas'ev and Stesmans, 2000)."], "this_stack": {"electron_barrier_ev": 3.053, "hole_barrier_ev": 3.153, "r2scan_gap_at_one_k_point_ev": 1.516}, "mean_of_all_stacks": {"electron_barrier_ev": 3.076, "hole_barrier_ev": 3.131, "percent_with_a_gap": 100.0}, "partly_crystallised": false, "strongest_bragg_peak_of_the_cations": 0.152, "mean_atom_of_the_channel_faces": {"bonds_to_insulator_anions": 2.188, "bonds_to_insulator_cations": 0.062, "bonds_along_the_face": 0.0, "share_with_under_four_bonds": 0.0}, "largest_force_left_ev_angstrom": 0.146, "quench_ps": 13.8, "structure_from_learned_potential": {"lattice_angstrom": [[11.782, 0.0, 0.0], [0.0, 11.782, 0.0], [0.0, 0.0, 33.201]], "sites_fractional": [["Ga", 0.0471, 0.0358, 0.4481], ["In", 0.2336, 0.2644, 0.4332], ["Ga", 0.0061, 0.541, 0.4515], ["In", 0.2399, 0.7204, 0.4426], ["Ga", 0.5226, 0.0265, 0.4404], ["In", 0.7354, 0.2259, 0.4283], ["Ga", 0.5341, 0.5079, 0.454], ["In", 0.7347, 0.7303, 0.4445], ["As", 0.0969, 0.3977, 0.3997], ["As", 0.3918, 0.1415, 0.3961], ["As", 0.1246, 0.8784, 0.404], ["As", 0.401, 0.6196, 0.4029], ["As", 0.6103, 0.3792, 0.3957], ["As", 0.9067, 0.1226, 0.398], ["As", 0.6181, 0.8765, 0.4013], ["As", 0.8922, 0.6392, 0.3996], ["Ga", 0.0022, 0.2561, 0.3536], ["In", 0.256, 0.004, 0.3565], ["Ga", 0.0061, 0.7598, 0.3555], ["In", 0.2553, 0.5042, 0.3564], ["Ga", 0.5029, 0.2564, 0.3515], ["In", 0.7566, 0.9998, 0.3558], ["Ga", 0.5005, 0.7514, 0.3557], ["In", 0.7555, 0.5045, 0.3561], ["As", 0.1151, 0.125, 0.3105], ["As", 0.385, 0.375, 0.3105], ["As", 0.1151, 0.625, 0.3105], ["As", 0.385, 0.875, 0.3105], ["As", 0.6151, 0.125, 0.3105], ["As", 0.885, 0.375, 0.3105], ["As", 0.6151, 0.625, 0.3105], ["As", 0.885, 0.875, 0.3105], ["Ga", 0.0, 0.0, 0.2661], ["In", 0.25, 0.25, 0.2661], ["Ga", 0.0, 0.5, 0.2661], ["In", 0.25, 0.75, 0.2661], ["Ga", 0.5, 0.0, 0.2661], ["In", 0.75, 0.25, 0.2661], ["Ga", 0.5, 0.5, 0.2661], ["In", 0.75, 0.75, 0.2661], ["As", 0.1151, 0.375, 0.2218], ["As", 0.385, 0.125, 0.2218], ["As", 0.1151, 0.875, 0.2218], ["As", 0.385, 0.625, 0.2218], ["As", 0.6151, 0.375, 0.2218], ["As", 0.885, 0.125, 0.2218], ["As", 0.6151, 0.875, 0.2218], ["As", 0.885, 0.625, 0.2218], ["Ga", 0.0, 0.25, 0.1774], ["In", 0.25, 0.0, 0.1774], ["Ga", 0.0, 0.75, 0.1774], ["In", 0.25, 0.5, 0.1774], ["Ga", 0.5, 0.25, 0.1774], ["In", 0.75, 0.0, 0.1774], ["Ga", 0.5, 0.75, 0.1774], ["In", 0.75, 0.5, 0.1774], ["As", 0.1151, 0.125, 0.1331], ["As", 0.385, 0.375, 0.1331], ["As", 0.1151, 0.625, 0.1331], ["As", 0.385, 0.875, 0.1331], ["As", 0.6151, 0.125, 0.1331], ["As", 0.885, 0.375, 0.1331], ["As", 0.6151, 0.625, 0.1331], ["As", 0.885, 0.875, 0.1331], ["Ga", 0.0027, 0.9945, 0.0883], ["In", 0.2571, 0.2456, 0.0887], ["Ga", 0.0027, 0.4976, 0.0874], ["In", 0.2437, 0.7513, 0.0862], ["Ga", 0.5015, 0.9965, 0.0908], ["In", 0.7557, 0.2492, 0.0903], ["Ga", 0.4911, 0.5061, 0.089], ["In", 0.7521, 0.7498, 0.0879], ["As", 0.1407, 0.39, 0.0463], ["As", 0.387, 0.1101, 0.0458], ["As", 0.1044, 0.8689, 0.0376], ["As", 0.3682, 0.6189, 0.041], ["As", 0.6208, 0.3848, 0.0506], ["As", 0.8974, 0.1289, 0.0474], ["As", 0.6129, 0.8766, 0.0448], ["As", 0.8834, 0.6256, 0.0415], ["Ga", 0.0438, 0.2415, 0.0102], ["In", 0.2663, 0.9727, 0.9983], ["Ga", 0.9983, 0.7296, 0.9896], ["In", 0.2169, 0.5286, 0.9851], ["Ga", 0.5113, 0.2493, 0.0132], ["In", 0.7398, 0.0236, 0.0076], ["Ga", 0.4825, 0.7552, 0.0037], ["In", 0.7263, 0.5194, 0.0003], ["Zr", 0.4816, 0.9257, 0.7027], ["Si", 0.5916, 0.3952, 0.7483], ["Zr", 0.2496, 0.959, 0.7523], ["Zr", 0.0016, 0.147, 0.7971], ["Si", 0.5511, 0.5692, 0.94], ["O", 0.1764, 0.1146, 0.4639], ["O", 0.3842, 0.1145, 0.6029], ["O", 0.8211, 0.7101, 0.8638], ["O", 0.4253, 0.9564, 0.7626], ["Zr", 0.1906, 0.8361, 0.6424], ["O", 0.4689, 0.3595, 0.7323], ["O", 0.6026, 0.4385, 0.9498], ["O", 0.5707, 0.3866, 0.4955], ["O", 0.0005, 0.725, 0.5251], ["Si", 0.8306, 0.8739, 0.9269], ["O", 0.6338, 0.5951, 0.9018], ["O", 0.6191, 0.1104, 0.8078], ["O", 0.5852, 0.3773, 0.7989], ["Zr", 0.5291, 0.6661, 0.766], ["Si", 0.914, 0.3928, 0.9415], ["O", 0.0156, 0.4449, 0.9137], ["O", 0.6328, 0.0124, 0.7308], ["Si", 0.2893, 0.0232, 0.5923], ["O", 0.0013, 0.3704, 0.6854], ["O", 0.0548, 0.1608, 0.9096], ["Zr", 0.7419, 0.2531, 0.8017], ["O", 0.7054, 0.1054, 0.9106], ["Zr", 0.1526, 0.6698, 0.5395], ["O", 0.3842, 0.2246, 0.8268], ["Si", 0.4246, 0.6815, 0.5147], ["O", 0.0479, 0.4749, 0.6155], ["O", 0.399, 0.647, 0.7283], ["Si", 0.9265, 0.4372, 0.8319], ["O", 0.6257, 0.1233, 0.4641], ["O", 0.2945, 0.1434, 0.7579], ["O", 0.5149, 0.2193, 0.9162], ["O", 0.4139, 0.9945, 0.4772], ["O", 0.9076, 0.4991, 0.4905], ["O", 0.5877, 0.6485, 0.9787], ["O", 0.8467, 0.3878, 0.797], ["Zr", 0.5225, 0.172, 0.8529], ["Zr", 0.5214, 0.1441, 0.6355], ["Zr", 0.7329, 0.3048, 0.6139], ["Zr", 0.8979, 0.8554, 0.8296], ["O", 0.9534, 0.3405, 0.9829], ["O", 0.2595, 0.2274, 0.9104], ["Zr", 0.7194, 0.5729, 0.6067], ["O", 0.6195, 0.1949, 0.5874], ["Zr", 0.0582, 0.1679, 0.607], ["O", 0.1501, 0.7565, 0.5907], ["O", 0.0462, 0.2462, 0.7491], ["Zr", 0.3291, 0.1153, 0.5017], ["O", 0.3841, 0.8464, 0.9738], ["O", 0.8386, 0.1486, 0.7663], ["O", 0.3321, 0.8966, 0.6074], ["Si", 0.2745, 0.4674, 0.8049], ["O", 0.4642, 0.7701, 0.668], ["Zr", 0.3636, 0.2503, 0.7094], ["O", 0.8355, 0.2962, 0.9188], ["Si", 0.0141, 0.0169, 0.6971], ["O", 0.8406, 0.974, 0.9607], ["O", 0.9203, 0.2821, 0.6208], ["Zr", 0.423, 0.3735, 0.5247], ["O", 0.9895, 0.9892, 0.8144], ["O", 0.1486, 0.2944, 0.5859], ["O", 0.4471, 0.1116, 0.6926], ["O", 0.148, 0.1526, 0.9811], ["Si", 0.1777, 0.1335, 0.933], ["O", 0.4908, 0.7843, 0.8962], ["O", 0.0445, 0.1468, 0.6747], ["O", 0.6771, 0.281, 0.859], ["O", 0.0013, 0.5541, 0.8331], ["O", 0.8917, 0.9446, 0.889], ["O", 0.7262, 0.8771, 0.8218], ["O", 0.8944, 0.9062, 0.5556], ["Zr", 0.3953, 0.3698, 0.9274], ["Si", 0.5966, 0.1265, 0.939], ["O", 0.0146, 0.3349, 0.8424], ["Zr", 0.1045, 0.7038, 0.8054], ["O", 0.0833, 0.0219, 0.7396], ["O", 0.9767, 0.107, 0.5627], ["O", 0.2453, 0.4285, 0.8512], ["Zr", 0.5887, 0.9361, 0.788], ["O", 0.2959, 0.7318, 0.5064], ["Si", 0.9554, 0.4063, 0.6414], ["O", 0.6868, 0.1946, 0.6622], ["O", 0.2656, 0.3507, 0.7783], ["O", 0.6834, 0.2917, 0.7409], ["O", 0.6776, 0.5668, 0.4624], ["O", 0.7511, 0.3414, 0.555], ["O", 0.2058, 0.8296, 0.7854], ["Zr", 0.6429, 0.7411, 0.5428], ["O", 0.7727, 0.0842, 0.532], ["O", 0.1994, 0.5688, 0.7886], ["O", 0.9113, 0.7638, 0.9417], ["O", 0.2994, 0.2982, 0.4915], ["O", 0.8233, 0.4979, 0.9461], ["O", 0.6754, 0.5612, 0.5485], ["O", 0.5305, 0.01, 0.9486], ["O", 0.4175, 0.5467, 0.9363], ["Si", 0.3995, 0.43, 0.6297], ["O", 0.9536, 0.0095, 0.4895], ["O", 0.4698, 0.0179, 0.8672], ["O", 0.8774, 0.0261, 0.6978], ["O", 0.5289, 0.7888, 0.814], ["Si", 0.8979, 0.0288, 0.5331], ["O", 0.7828, 0.7752, 0.5043], ["O", 0.835, 0.48, 0.8673], ["O", 0.9615, 0.7595, 0.7853], ["O", 0.2617, 0.4409, 0.6294], ["O", 0.2317, 0.4245, 0.9345], ["Zr", 0.7466, 0.1236, 0.7145], ["O", 0.5816, 0.8082, 0.7393], ["Zr", 0.6359, 0.7458, 0.8645], ["O", 0.5445, 0.9699, 0.6449], ["O", 0.0427, 0.7506, 0.8616], ["O", 0.4226, 0.5468, 0.4989], ["Si", 0.8835, 0.7767, 0.5406], ["O", 0.0969, 0.6387, 0.9636], ["O", 0.8688, 0.1674, 0.8421], ["Zr", 0.4999, 0.8298, 0.6089], ["Zr", 0.4239, 0.922, 0.9152], ["Si", 0.0762, 0.2652, 0.7032], ["Si", 0.2737, 0.2219, 0.7979], ["O", 0.5994, 0.5896, 0.8247], ["Si", 0.5252, 0.4746, 0.8285], ["Zr", 0.7545, 0.4526, 0.5053], ["O", 0.2581, 0.6963, 0.6659], ["O", 0.059, 0.9091, 0.6714], ["O", 0.1639, 0.1784, 0.822], ["O", 0.25, 0.0124, 0.9341], ["Zr", 0.6996, 0.412, 0.8968], ["O", 0.1717, 0.0358, 0.6174], ["O", 0.7697, 0.2922, 0.4837], ["O", 0.6335, 0.4343, 0.6228], ["O", 0.2986, 0.9158, 0.6972], ["O", 0.1891, 0.5109, 0.5568], ["O", 0.4706, 0.2019, 0.5253], ["Zr", 0.1392, 0.3429, 0.8856], ["O", 0.4303, 0.4176, 0.582], ["O", 0.4341, 0.3089, 0.6522], ["O", 0.5112, 0.4166, 0.8724], ["O", 0.4081, 0.3226, 0.9821], ["O", 0.7061, 0.8357, 0.9135], ["O", 0.5972, 0.8873, 0.5653], ["O", 0.4323, 0.5451, 0.6556], ["O", 0.1313, 0.6098, 0.4732], ["O", 0.6223, 0.7051, 0.6118], ["O", 0.4547, 0.7031, 0.5617], ["Zr", 0.6579, 0.2023, 0.5225], ["Si", 0.3848, 0.6574, 0.6799], ["Zr", 0.8726, 0.1224, 0.8977], ["O", 0.615, 0.5285, 0.7421], ["O", 0.8201, 0.7046, 0.5752], ["Zr", 0.9456, 0.6305, 0.8886], ["O", 0.5352, 0.7371, 0.4928], ["O", 0.2071, 0.2849, 0.6922], ["O", 0.2579, 0.0314, 0.5455], ["Si", 0.1657, 0.4303, 0.5955], ["O", 0.6333, 0.1709, 0.9844], ["O", 0.8392, 0.4758, 0.6388], ["O", 0.4079, 0.5132, 0.8059]]}, "structure_after_r2scan": {"lattice_angstrom": [[11.782, 0.0, 0.0], [0.0, 11.782, 0.0], [0.0, 0.0, 33.201]], "sites_fractional": [["Ga", 0.0413, 0.0234, 0.4472], ["In", 0.2255, 0.2539, 0.4352], ["Ga", 0.9962, 0.5298, 0.451], ["In", 0.2346, 0.7092, 0.4428], ["Ga", 0.5136, 0.0178, 0.439], ["In", 0.7319, 0.213, 0.4293], ["Ga", 0.529, 0.491, 0.4535], ["In", 0.7221, 0.7164, 0.4464], ["As", 0.0941, 0.3898, 0.3998], ["As", 0.3864, 0.1385, 0.3962], ["As", 0.1222, 0.8688, 0.4037], ["As", 0.3994, 0.6134, 0.4031], ["As", 0.611, 0.3695, 0.3957], ["As", 0.9049, 0.1171, 0.3975], ["As", 0.6138, 0.8676, 0.4016], ["As", 0.8856, 0.6369, 0.4005], ["Ga", 0.9996, 0.2525, 0.3534], ["In", 0.2521, 0.9989, 0.3568], ["Ga", 0.002, 0.7551, 0.3555], ["In", 0.2521, 0.4997, 0.3569], ["Ga", 0.4992, 0.2522, 0.3514], ["In", 0.7526, 0.9942, 0.3565], ["Ga", 0.497, 0.7475, 0.3555], ["In", 0.7534, 0.5019, 0.3564], ["As", 0.1151, 0.125, 0.3105], ["As", 0.385, 0.375, 0.3105], ["As", 0.1151, 0.625, 0.3105], ["As", 0.385, 0.875, 0.3105], ["As", 0.6151, 0.125, 0.3105], ["As", 0.885, 0.375, 0.3105], ["As", 0.6151, 0.625, 0.3105], ["As", 0.885, 0.875, 0.3105], ["Ga", 0.0, 0.0, 0.2661], ["In", 0.25, 0.25, 0.2661], ["Ga", 0.0, 0.5, 0.2661], ["In", 0.25, 0.75, 0.2661], ["Ga", 0.5, 0.0, 0.2661], ["In", 0.75, 0.25, 0.2661], ["Ga", 0.5, 0.5, 0.2661], ["In", 0.75, 0.75, 0.2661], ["As", 0.1151, 0.375, 0.2218], ["As", 0.385, 0.125, 0.2218], ["As", 0.1151, 0.875, 0.2218], ["As", 0.385, 0.625, 0.2218], ["As", 0.6151, 0.375, 0.2218], ["As", 0.885, 0.125, 0.2218], ["As", 0.6151, 0.875, 0.2218], ["As", 0.885, 0.625, 0.2218], ["Ga", 0.0, 0.25, 0.1774], ["In", 0.25, 0.0, 0.1774], ["Ga", 0.0, 0.75, 0.1774], ["In", 0.25, 0.5, 0.1774], ["Ga", 0.5, 0.25, 0.1774], ["In", 0.75, 0.0, 0.1774], ["Ga", 0.5, 0.75, 0.1774], ["In", 0.75, 0.5, 0.1774], ["As", 0.1151, 0.125, 0.1331], ["As", 0.385, 0.375, 0.1331], ["As", 0.1151, 0.625, 0.1331], ["As", 0.385, 0.875, 0.1331], ["As", 0.6151, 0.125, 0.1331], ["As", 0.885, 0.375, 0.1331], ["As", 0.6151, 0.625, 0.1331], ["As", 0.885, 0.875, 0.1331], ["Ga", 0.0016, 0.9939, 0.0881], ["In", 0.2548, 0.2479, 0.0884], ["Ga", 0.0058, 0.4951, 0.0873], ["In", 0.2428, 0.751, 0.0865], ["Ga", 0.5024, 0.9944, 0.0906], ["In", 0.7544, 0.2501, 0.09], ["Ga", 0.4923, 0.5038, 0.0891], ["In", 0.7523, 0.7499, 0.0881], ["As", 0.1406, 0.3906, 0.0437], ["As", 0.3825, 0.1059, 0.0467], ["As", 0.0996, 0.8644, 0.0376], ["As", 0.3638, 0.6124, 0.0422], ["As", 0.6174, 0.3815, 0.0486], ["As", 0.8936, 0.1263, 0.0468], ["As", 0.6105, 0.8711, 0.0438], ["As", 0.8871, 0.626, 0.0419], ["Ga", 0.0385, 0.2399, 0.0103], ["In", 0.2609, 0.9701, 0.9996], ["Ga", 0.9978, 0.7231, 0.9877], ["In", 0.2241, 0.5298, 0.9809], ["Ga", 0.5036, 0.244, 0.0133], ["In", 0.7361, 0.0199, 0.0075], ["Ga", 0.476, 0.7487, 0.0051], ["In", 0.7267, 0.5245, 0.0029], ["Zr", 0.4672, 0.9007, 0.7036], ["Si", 0.5719, 0.3748, 0.7485], ["Zr", 0.2352, 0.935, 0.7528], ["Zr", 0.9802, 0.1418, 0.8022], ["Si", 0.5335, 0.553, 0.9424], ["O", 0.1699, 0.1021, 0.4642], ["O", 0.3754, 0.0888, 0.6028], ["O", 0.8053, 0.6965, 0.8632], ["O", 0.4114, 0.9336, 0.7629], ["Zr", 0.1791, 0.8101, 0.6413], ["O", 0.4498, 0.3396, 0.7318], ["O", 0.5731, 0.4171, 0.9474], ["O", 0.565, 0.3692, 0.4937], ["O", 0.9866, 0.6881, 0.5275], ["Si", 0.8184, 0.861, 0.9262], ["O", 0.6133, 0.5791, 0.9031], ["O", 0.5983, 0.0941, 0.8086], ["O", 0.5621, 0.3575, 0.799], ["Zr", 0.5138, 0.6452, 0.7673], ["Si", 0.8961, 0.3812, 0.9418], ["O", 0.9955, 0.4357, 0.9131], ["O", 0.6196, 0.9907, 0.732], ["Si", 0.2809, 0.9973, 0.5917], ["O", 0.9885, 0.3374, 0.6849], ["O", 0.038, 0.1454, 0.9106], ["Zr", 0.719, 0.2352, 0.8025], ["O", 0.6847, 0.0916, 0.9097], ["Zr", 0.1442, 0.643, 0.5387], ["O", 0.3669, 0.2088, 0.8268], ["Si", 0.4177, 0.6624, 0.5142], ["O", 0.0379, 0.4459, 0.6154], ["O", 0.3848, 0.6245, 0.7291], ["Si", 0.9051, 0.4196, 0.8329], ["O", 0.6205, 0.1083, 0.4636], ["O", 0.2775, 0.1204, 0.7595], ["O", 0.4942, 0.2017, 0.917], ["O", 0.4057, 0.9811, 0.4758], ["O", 0.8974, 0.4768, 0.4882], ["O", 0.5789, 0.6307, 0.9802], ["O", 0.828, 0.3679, 0.7977], ["Zr", 0.5024, 0.1541, 0.8541], ["Zr", 0.5107, 0.119, 0.6364], ["Zr", 0.7229, 0.2785, 0.6149], ["Zr", 0.8834, 0.8438, 0.8285], ["O", 0.9416, 0.3331, 0.983], ["O", 0.2429, 0.2148, 0.91], ["Zr", 0.7084, 0.5476, 0.6092], ["O", 0.6117, 0.1653, 0.5888], ["Zr", 0.0492, 0.1407, 0.606], ["O", 0.1438, 0.7306, 0.5895], ["O", 0.0294, 0.2101, 0.7482], ["Zr", 0.3219, 0.0981, 0.5024], ["O", 0.3724, 0.8345, 0.9754], ["O", 0.8195, 0.132, 0.768], ["O", 0.3227, 0.8705, 0.6065], ["Si", 0.2536, 0.449, 0.802], ["O", 0.4514, 0.7447, 0.6685], ["Zr", 0.3485, 0.2241, 0.7101], ["O", 0.8185, 0.2827, 0.9196], ["Si", 0.9986, 0.9833, 0.6943], ["O", 0.8283, 0.9687, 0.9576], ["O", 0.9098, 0.2549, 0.6191], ["Zr", 0.4196, 0.3553, 0.5252], ["O", 0.9749, 0.981, 0.8134], ["O", 0.1404, 0.2674, 0.5856], ["O", 0.4335, 0.0876, 0.6935], ["O", 0.1379, 0.1448, 0.9812], ["Si", 0.1625, 0.1209, 0.9332], ["O", 0.4766, 0.7695, 0.8975], ["O", 0.0263, 0.1149, 0.6728], ["O", 0.6555, 0.2683, 0.8597], ["O", 0.981, 0.5361, 0.8323], ["O", 0.8777, 0.9289, 0.8875], ["O", 0.714, 0.8654, 0.8208], ["O", 0.8978, 0.8819, 0.5543], ["Zr", 0.3823, 0.3537, 0.9283], ["Si", 0.5791, 0.1116, 0.9397], ["O", 0.9926, 0.3164, 0.8438], ["Zr", 0.085, 0.6828, 0.8038], ["O", 0.0775, 0.9819, 0.7338], ["O", 0.9735, 0.0845, 0.5597], ["O", 0.2203, 0.414, 0.8481], ["Zr", 0.5738, 0.9187, 0.789], ["O", 0.2892, 0.7127, 0.5064], ["Si", 0.9454, 0.3768, 0.641], ["O", 0.6759, 0.1697, 0.6634], ["O", 0.2487, 0.3298, 0.7764], ["O", 0.6644, 0.2725, 0.7415], ["O", 0.6716, 0.5509, 0.4639], ["O", 0.7355, 0.3162, 0.5558], ["O", 0.1913, 0.8066, 0.7871], ["Zr", 0.6349, 0.7157, 0.5448], ["O", 0.7665, 0.0561, 0.5319], ["O", 0.1772, 0.5473, 0.7841], ["O", 0.9006, 0.7526, 0.9412], ["O", 0.294, 0.2827, 0.4929], ["O", 0.8019, 0.4838, 0.9467], ["O", 0.6712, 0.5356, 0.5507], ["O", 0.5133, 0.9956, 0.9495], ["O", 0.3975, 0.5374, 0.9406], ["Si", 0.3893, 0.4052, 0.6304], ["O", 0.9448, 0.9877, 0.487], ["O", 0.4503, 0.0006, 0.8679], ["O", 0.8628, 0.9963, 0.6996], ["O", 0.5174, 0.7702, 0.8154], ["Si", 0.8932, 0.0038, 0.5314], ["O", 0.7736, 0.7534, 0.5064], ["O", 0.8144, 0.4657, 0.8678], ["O", 0.9445, 0.7468, 0.784], ["O", 0.2513, 0.4149, 0.6295], ["O", 0.2182, 0.4145, 0.932], ["Zr", 0.7356, 0.0991, 0.7158], ["O", 0.5663, 0.786, 0.7402], ["Zr", 0.6198, 0.7278, 0.8664], ["O", 0.5314, 0.9454, 0.646], ["O", 0.0281, 0.7337, 0.8598], ["O", 0.4163, 0.5279, 0.4983], ["Si", 0.8746, 0.7518, 0.5423], ["O", 0.0965, 0.6352, 0.9608], ["O", 0.8443, 0.1515, 0.8446], ["Zr", 0.4907, 0.8053, 0.61], ["Zr", 0.4059, 0.9058, 0.9165], ["Si", 0.0607, 0.2296, 0.7024], ["Si", 0.2561, 0.2036, 0.7982], ["O", 0.5792, 0.5679, 0.8258], ["Si", 0.5017, 0.4549, 0.8286], ["Zr", 0.7459, 0.4305, 0.5054], ["O", 0.2451, 0.6703, 0.6658], ["O", 0.0374, 0.879, 0.6656], ["O", 0.1463, 0.1677, 0.8236], ["O", 0.236, 0.0005, 0.9347], ["Zr", 0.6794, 0.396, 0.8978], ["O", 0.1634, 0.0093, 0.6169], ["O", 0.7666, 0.2688, 0.486], ["O", 0.6233, 0.4083, 0.6242], ["O", 0.2872, 0.8896, 0.6976], ["O", 0.1796, 0.4838, 0.5565], ["O", 0.4657, 0.1841, 0.5255], ["Zr", 0.1239, 0.3316, 0.8861], ["O", 0.4235, 0.3967, 0.5829], ["O", 0.4216, 0.2834, 0.6526], ["O", 0.4842, 0.3997, 0.8725], ["O", 0.3911, 0.3099, 0.9834], ["O", 0.6933, 0.8207, 0.9141], ["O", 0.5919, 0.8623, 0.5676], ["O", 0.4203, 0.5199, 0.6568], ["O", 0.1236, 0.597, 0.4723], ["O", 0.6084, 0.6778, 0.6131], ["O", 0.4475, 0.6804, 0.5615], ["Zr", 0.6527, 0.1765, 0.5235], ["Si", 0.3715, 0.633, 0.6806], ["Zr", 0.8548, 0.1065, 0.9004], ["O", 0.5977, 0.508, 0.7428], ["O", 0.8059, 0.6882, 0.5778], ["Zr", 0.9301, 0.6169, 0.8878], ["O", 0.5294, 0.7186, 0.4933], ["O", 0.1915, 0.2472, 0.6908], ["O", 0.2509, 0.007, 0.5447], ["Si", 0.1564, 0.4033, 0.5953], ["O", 0.6213, 0.1607, 0.9836], ["O", 0.8298, 0.4471, 0.6395], ["O", 0.3869, 0.4955, 0.8045]]}, "definitions": "The barrier for holes is the channel's valence edge less the insulator's, and that for electrons is the insulator's conduction edge less the channel's. By our own rule, the glass's valence edge passes over one filled level for every 20 anions, which in oxides usually puts it 0.2 to 0.7 eV under the highest, and with nitrogen can put it further. Its conduction edge passes over up to as many empty levels that are spread over fewer than ten atoms.", "run_times": ["r²SCAN and HSE06 on the channel's crystal in our DFT code (8 atoms): 279 s on 16 vCPUs (AMD EPYC).", "melt, quench and vibrations of the glass with PET-MAD, 6 runs (105 atoms): 1,181 to 1,304 s each on 4 vCPUs (Intel Xeon).", "r²SCAN relaxation of the glass in our DFT code, 6 runs (105 atoms): 92 to 478 s each on 16 vCPUs (AMD EPYC, Intel Xeon).", "levels of the glass in our DFT code, once with HSE06 and twice with dielectric-dependent PBE0, 6 runs (105 atoms): 206 to 408 s each on 16 vCPUs (AMD EPYC, Intel Xeon).", "melt and quench of the insulator on the channel with PET-MAD, 10 runs (250 atoms): 950 to 1,869 s each on 16 vCPUs (AMD EPYC, Intel Xeon).", "r²SCAN relaxation of the stack in our DFT code, 10 runs (250 atoms): 314 to 780 s each on 16 vCPUs (AMD EPYC, Intel Xeon)."]}